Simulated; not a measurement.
{"formula": "FePt2", "space_group": "Immm", "property": "electric field gradients and quadrupole couplings", "method": {"name": "r²SCAN", "program": "dft", "known_error": "These runs use the DFT code's usual PAW data, as the ground state did."}, "notes": ["The gradients are for atoms at rest. Vzz is the tensor's principal value of largest size.", "Spin–orbit coupling is left out, which can move the gradients at and beside Pt. In our tests it moved some heavy elements' by next to nothing, and Bi's in Bi₂Se₃ by over half.", "We haven't compared a gradient at Pt with measurement, so the known error doesn't cover it.", "The gradients are those of the magnetic state, whose order, uneven filling of the orbitals or slight distortion can give a site a gradient or an asymmetry that the structure's symmetry forbids. Where it makes a site's atoms differ, the largest is given.", "The remaining notes are on the crystal's structure and ground state.", "r²SCAN puts the magnetic metals Cr, Fe and Co too low in energy beside many of their compounds, so one that has been made can seem unstable, most of all where that element is among its competing phases.", "r²SCAN can give a metal moments that are too large, or that the real one lacks, and can choose the wrong order."], "caution": "Some of these results are doubtful; see the notes after them.", "structure": {"cell": {"a": 2.744, "b": 3.707, "c": 8.541}, "sites": [["Fe", "2a", 0, 0, 0], ["Pt", "4i", 0, 0, 0.3405]], "relaxed_in": "r²SCAN", "starting_structure": "a calculated one from the Alexandria database"}, "values": {"sites": {"Fe": {"Vzz_1e21_V_per_m2": 0.79, "asymmetry": 0.17}, "Pt": {"Vzz_1e21_V_per_m2": 6.13, "asymmetry": 0.46, "Vzz_axis": "along b"}}}, "ground_state": {"method": "r²SCAN", "program": "dft", "energy_above_hull_meV_per_atom": 33, "magnetic_order": "ferromagnetic"}, "notes_on_the_results": {"notes": ["By Löwdin's projections in the DFT code, Pt's d orbitals hold 9.06 electrons, and dxy + dx²−y² − (dxz + dyz)/2 − dz² is −0.03, with z along the axis of Vzz. These counts move charge from anions to cations, so they compare only between sites with like neighbours, and to about 0.03 electron. A positive imbalance makes Vzz more positive, but uneven p orbitals, which aren't counted, often outweigh it.", "The gradient at Pt is what is left of large parts that cancel.", "At Fe, a coarser mesh of k-points may change the gradient by up to a quarter, or by 0.04 × 10²¹ V/m² where it is small.", "The remaining notes are on the crystal's structure and ground state.", "Another structure of this formula, one from Alexandria in space group I4/mmm, lies 29 meV per atom below the crystal."]}, "run_times": {"this_property": ["r²SCAN single point with electric field gradients (3 atoms, 24,000 k-points, spin-polarised): 2.6 min on 16 vCPUs (Intel Xeon).", "r²SCAN single point with electric field gradients on a coarser k-mesh as a check (3 atoms, 9,000 k-points, spin-polarised): 4.4 min on 4 vCPUs (Intel Xeon).", "r²SCAN single point (3 atoms, 4,608 k-points, spin-polarised): 91 s on 4 vCPUs (AMD EPYC).", "Together these used 66 vCPU-minutes."]}}